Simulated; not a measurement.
{"formula": "Li8Bi2Po", "space_group": "Immm", "property": "relaxed structure and formation energy", "method": {"name": "r²SCAN", "program": "dft", "known_error": "On compounds other than oxides and halides in our tests, it missed measured formation enthalpies by 0.06 eV per atom and volumes by 1.6% on average."}, "notes": ["A learned potential took the relaxation's first steps, and DFT finished it. No distortion of lower symmetry was looked for, except any that an order of spins or orbitals brings, so the crystal may be unstable against one.", "The values with spin–orbit coupling rest on a further run, with no atom moved. All the others leave it out. In our tests on four compounds of Pb, formation energies lay 0.12 eV per atom below measured enthalpies on average without the coupling, and 0.03 below with it.", "The hull is built from a list of measured and predicted phases of these elements, in the same method. Most of those were relaxed by a learned potential and then loosely by DFT, which in a few left the potential's cell as it was.", "Without spin–orbit coupling, which lowers free atoms of Tl, Pb, Bi and Po, the cohesive energy is too high.", "The density takes Po's mass number as 209.", "A label such as Li1 counts that element's sites, in the structure's order.", "Our list of phases has no other structure of this formula, so none was compared.", "Nearly all the compounds of Po from which the hull is built are copies of like elements' compounds, so a missing competing phase is likelier than usual.", "Polonium has no stable isotope, so this crystal is radioactive.", "Its two gaps alone don't show whether spin–orbit coupling has inverted the bands.", "Without spin–orbit coupling, the gap in r²SCAN of a compound of Pb, Bi or Po can be far wider than the real one, as it is in PbTe and Bi₂Te₃.", "With spin–orbit coupling a gap in r²SCAN is usually too narrow, unless the bands are inverted, so it needn't be nearer the real one than the gap without."], "values": {"formation_energy_eV_per_atom": -0.716, "energy_above_hull_meV_per_atom": 17, "cohesive_energy_eV_per_atom": 2.48, "band_gap_eV": 1.05, "gap_is_direct": true, "least_direct_gap_eV": 1.05, "density_g_per_cm3": 4.98, "volume_Å3_per_atom": 20.69, "magnetic_order": "none", "formation_energy_with_spin_orbit_eV_per_atom": -0.677, "band_gap_with_spin_orbit_eV": 0.54, "least_direct_gap_with_spin_orbit_eV": 0.68, "dimensions_of_bonding": 3, "is_polar": false, "nearest_neighbours_Å": {"Li–Li": 2.78, "Li–Bi": 2.86, "Li–Po": 2.88}, "neighbours": {"Li1": "7 Li (1 at 2.92, 2 at 3.21 and 4 at 3.29 Å), 2 Bi at 2.92 Å and 2 Po at 3.03 Å", "Li2": "8 Li (2 at 2.78, 4 at 2.99 and 2 at 3.21 Å), 4 Bi (2 at 3.13 and 2 at 3.34 Å) and 2 Po at 3.53 Å", "Li3": "6 Li at 2.78 to 3.29 Å, 3 Bi (2 at 2.86 and 1 at 2.96 Å) and 1 Po at 2.88 Å", "Bi": "12 Li at 2.86 to 3.34 Å [distorted anticuboctahedron]", "Po": "12 Li (4 at 2.88, 4 at 3.03 and 4 at 3.53 Å) [distorted cuboctahedron]"}, "lowest_mixture_of_other_formulas": [{"formula": "Li3Bi", "space_group": "P6_3/mmc", "share_of_atoms": 0.727, "formation_energy_eV_per_atom": -0.631, "structure_is_from": "the Materials Project"}, {"formula": "Li2Po", "space_group": "Fm-3m", "share_of_atoms": 0.273, "formation_energy_eV_per_atom": -1.007, "structure_is_by_analogy": true}], "energy_above_that_mixture_meV_per_atom": 17}, "structure": {"cell": {"a": 4.756, "b": 6.671, "c": 14.35}, "sites": [["Li", "4g", 0, 0.2813, 0], ["Li", "4i", 0, 0, 0.1816], ["Li", "8l", 0, 0.2342, 0.3417], ["Bi", "4j", 0.5, 0, 0.3238], ["Po", "2b", 0, 0.5, 0.5]], "relaxed_in": "r²SCAN", "before_relaxation": {"source": "a guess, made by putting other elements into another crystal's structure, with its cell estimated from like compounds, by learned potentials and a fit to DFT's volumes", "space_group": "Immm", "cell": {"a": 4.778, "b": 6.565, "c": 14.443}, "sites": [["Li", "4g", 0, 0.2803, 0], ["Li", "4i", 0, 0, 0.1836], ["Li", "8l", 0, 0.2359, 0.3414], ["Bi", "4j", 0.5, 0, 0.3248], ["Po", "2b", 0, 0.5, 0.5]]}}, "notes_on_the_results": {"notes": ["The formation energy is relative to bcc Li, rhombohedral Bi and simple cubic Po.", "The relaxed crystal is itself among the listed phases, one built by analogy with a form of Li₈Bi₂Te.", "No moments survive from a start with parallel spins.", "The band gap is direct, at the zone-boundary point k = (0, 0, 1). Here k is in the reciprocal axes of the conventional cell."]}, "run_times": {"relaxation_and_ground_state": ["The learned potential PET-MAD, first guess at the structure, which DFT may not use (11 atoms): 10 s on 4 vCPUs (AMD EPYC).", "r²SCAN single point, 3 runs (11 atoms): from 6 s (24 k-points) to 37 s (48 k-points, spin-polarised) on 4 vCPUs (Intel Xeon), summing to 59 s.", "r²SCAN relaxation (11 atoms, 48 k-points, 5 steps): 45 s on 4 vCPUs (Intel Xeon).", "r²SCAN single point with band energies, 2 runs (11 atoms, 48 k-points): 11 s (bands at 8 k-points) and 20 s (bands at 62 k-points) on 4 vCPUs (Intel Xeon).", "r²SCAN+SOC single point with band energies, 2 runs (11 atoms, 24 k-points): 16 s (bands at 10 k-points) and 93 s (with a search for the band edges over many further k-points) on 16 vCPUs (Intel Xeon).", "Together these used 39 vCPU-minutes."]}}